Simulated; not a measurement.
{"formula": "Sr2SnS3F2", "space_group": "Pnma", "property": "the band gap in LAK, TASK, mTASK or HLE17, semilocal stand-ins for a hybrid", "method": {"name": "a meta-GGA made for gaps, starting from the crystal as relaxed in r²SCAN", "program": "VASP 6.6.1", "settings": {"functional": "LAK"}, "run_in": "LAK", "in_general": "Each meta-GGA is self-consistent on the ground state's structure and magnetic order, without spin–orbit coupling. Against measured gaps, our mean signed errors for s–p semiconductors and for insulators over 4.5 eV were: TASK +0.1 and −0.5 eV, mTASK +0.4 and +0.5, LAK −0.2 and −2.4, HLE17 −0.3 and −1.7, and r²SCAN −0.6 and −2.5. All were low for oxides with empty d shells, and TASK averaged −0.7 in oxides and fluorides. VASP gives the levels, and our own scripts find the band edges. Any check in GPAW calls Libxc through a wrapper of our own for LAK and HLE17, and makes some of its PAW files afresh."}, "structure": {"cell": {"a": 5.967, "b": 18.898, "c": 5.975}, "sites": [["Sr", "8d", 0.2469, 0.073, -0.0024], ["Sn", "4c", 0.343, 0.25, 0.5727], ["S", "4c", 0.2511, 0.25, -0.0238], ["S", "8d", 0.2571, 0.6326, -0.0137], ["F", "8d", 0.0008, 0.4997, 0.2525]], "relaxed_in": "r²SCAN", "starting_structure": "a measured one from the Crystallography Open Database"}, "values": {"band_gap_in_LAK_in_eV": 2.85, "excess_of_the_least_direct_gap_over_the_band_gap_in_LAK_in_eV": 0}, "notes_on_the_results": {"notes": ["Band gap in LAK, by VASP, on the structure that r²SCAN gave: 2.85 eV, direct, at Γ.", "Band gap in r²SCAN itself, by our DFT code in the ground state: 2.53 eV, direct, at Γ."]}, "run_times": {"this_calculation": ["VASP, LAK ground state and band-edge search (32 atoms, 16 k-points): 18 min on 16 vCPUs (AMD EPYC)."]}}